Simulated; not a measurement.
{"formula": "BiGaS3", "space_group": "Ama2", "property": "infrared spectrum", "method": {"name": "r²SCAN+rVV10, from the harmonic vibrations at Γ and the Born charges, with the response to a field in r²SCAN", "program": "dft", "known_error": "In our tests of r²SCAN on 200 measured infrared and Raman lines of 41 crystals, half of the frequencies were within 1.6% and nine in ten within 7%, soft ones worst, but no intensity was compared with a measurement."}, "notes": ["By symmetry, the optical modes are 5A2, seen in Raman spectra alone; and 9A1 + 4B1 + 9B2, seen in both Raman and infrared spectra.", "Only a few kinds of bond are examined in naming a mode's motion, so it may also stretch others.", "The lines are at their harmonic, transverse frequencies. Stability away from Γ wasn't calculated. Intensities are areas, averaged over directions and for a mole of the formula as it's written. A relative one has the largest as 100, and is null where symmetry forbids the line. Brackets give the direction of the field that is absorbed. Only the main shares of the kinetic energy are given.", "r²SCAN can greatly overstate the polar distortion of a salt of Pb or Bi, and the frequencies and the static permittivity may then be well off.", "The values leave out spin–orbit coupling.", "The remaining notes are on the crystal's structure and ground state.", "Without spin–orbit coupling, the gap in r²SCAN+rVV10 of a compound of Pb, Bi or Po can be far wider than the real one, as it is in PbTe and Bi₂Te₃.", "With spin–orbit coupling a gap in r²SCAN+rVV10 is usually too narrow, so it needn't be nearer the real one than the gap without."], "caution": "Some of these results are doubtful; see the notes after them.", "values": {"infrared_active_lines": 22, "strongest_line_cm-1": 153, "its_intensity_km_per_mol": 611, "total_intensity_km_per_mol": 2172, "highest_polar_longitudinal_frequency_cm-1": 399, "lines": [{"frequency_cm-1": 17, "symmetry": "A2", "relative_intensity": null, "raman_active": true, "kinetic_energy": "Bi 62%, S 23%"}, {"frequency_cm-1": 32, "symmetry": "B2 (∥ b)", "relative_intensity": 0, "raman_active": true, "kinetic_energy": "Bi 52%, S 25%, Ga 23%"}, {"frequency_cm-1": 59, "symmetry": "A1 (∥ c)", "relative_intensity": 2, "raman_active": true, "kinetic_energy": "Bi 80%, S 18%"}, {"frequency_cm-1": 78, "symmetry": "A2", "relative_intensity": null, "raman_active": true, "kinetic_energy": "Ga 49%, Bi 32%, S 19%"}, {"frequency_cm-1": 79, "symmetry": "A1 (∥ c)", "relative_intensity": 0, "raman_active": true, "kinetic_energy": "Ga 64%, S 31%"}, {"frequency_cm-1": 80, "symmetry": "B1 (∥ a)", "relative_intensity": 12, "raman_active": true, "kinetic_energy": "Ga 46%, Bi 38%, S 17%"}, {"frequency_cm-1": 82, "symmetry": "B2 (∥ b)", "relative_intensity": 0, "raman_active": true, "kinetic_energy": "Ga 48%, Bi 26%, S 25%"}, {"frequency_cm-1": 123, "symmetry": "A1 (∥ c)", "relative_intensity": 2, "raman_active": true, "kinetic_energy": "Bi 34%, S 34%, Ga 32%"}, {"frequency_cm-1": 132, "symmetry": "B2 (∥ b)", "relative_intensity": 0, "raman_active": true, "kinetic_energy": "Bi 42%, S 29%, Ga 29%"}, {"frequency_cm-1": 147, "symmetry": "A2", "relative_intensity": null, "raman_active": true, "kinetic_energy": "S 78%, Ga 18%"}, {"frequency_cm-1": 153, "symmetry": "B1 (∥ a)", "relative_intensity": 100, "raman_active": true, "kinetic_energy": "S 80%"}, {"frequency_cm-1": 199, "symmetry": "A1 (∥ c)", "relative_intensity": 84, "raman_active": true, "kinetic_energy": "S 83%, Bi 15%"}, {"frequency_cm-1": 199, "symmetry": "B2 (∥ b)", "relative_intensity": 0, "raman_active": true, "kinetic_energy": "S 86%"}, {"frequency_cm-1": 214, "symmetry": "B1 (∥ a)", "relative_intensity": 10, "raman_active": true, "kinetic_energy": "S 98%"}, {"frequency_cm-1": 215, "symmetry": "A2", "relative_intensity": null, "raman_active": true, "kinetic_energy": "S 99%"}, {"frequency_cm-1": 216, "symmetry": "B2 (∥ b)", "relative_intensity": 9, "raman_active": true, "kinetic_energy": "S 95%"}, {"frequency_cm-1": 226, "symmetry": "A1 (∥ c)", "relative_intensity": 0, "raman_active": true, "kinetic_energy": "S 94%"}, {"frequency_cm-1": 269, "symmetry": "A1 (∥ c)", "relative_intensity": 14, "raman_active": true, "kinetic_energy": "S 79%, Ga 17%"}, {"frequency_cm-1": 271, "symmetry": "B2 (∥ b)", "relative_intensity": 6, "raman_active": true, "kinetic_energy": "S 78%, Ga 17%"}, {"frequency_cm-1": 276, "symmetry": "B1 (∥ a)", "relative_intensity": 34, "raman_active": true, "kinetic_energy": "S 79%, Ga 21%", "motion": "stretches Ga–S"}, {"frequency_cm-1": 284, "symmetry": "A2", "relative_intensity": null, "raman_active": true, "kinetic_energy": "S 81%, Ga 19%", "motion": "stretches Ga–S"}, {"frequency_cm-1": 293, "symmetry": "B2 (∥ b)", "relative_intensity": 8, "raman_active": true, "kinetic_energy": "S 76%, Ga 22%", "motion": "stretches Ga–S"}, {"frequency_cm-1": 304, "symmetry": "A1 (∥ c)", "relative_intensity": 0, "raman_active": true, "kinetic_energy": "S 88%"}, {"frequency_cm-1": 334, "symmetry": "B2 (∥ b)", "relative_intensity": 22, "raman_active": true, "kinetic_energy": "S 88%", "motion": "stretches Ga–S"}, {"frequency_cm-1": 338, "symmetry": "A1 (∥ c)", "relative_intensity": 0, "raman_active": true, "kinetic_energy": "S 78%, Ga 19%", "motion": "stretches Ga–S"}, {"frequency_cm-1": 370, "symmetry": "A1 (∥ c)", "relative_intensity": 47, "raman_active": true, "kinetic_energy": "S 70%, Ga 30%", "motion": "stretches Ga–S"}, {"frequency_cm-1": 376, "symmetry": "B2 (∥ b)", "relative_intensity": 2, "raman_active": true, "kinetic_energy": "S 70%, Ga 29%", "motion": "stretches Ga–S"}]}, "structure": {"cell": {"a": 3.872, "b": 21.377, "c": 6.173}, "sites": [["Bi", "4b", 0.25, 0.1625, 0], ["Ga", "4b", 0.25, 0.3874, 0.0495], ["S", "4b", 0.25, 0.0693, 0.7074], ["S", "4b", 0.25, 0.2904, 0.2044], ["S", "4b", 0.25, 0.4103, 0.6973]], "relaxed_in": "r²SCAN+rVV10", "starting_structure": "a calculated one from the Alexandria database"}, "ground_state": {"method": "r²SCAN+rVV10", "program": "dft", "energy_above_hull_meV_per_atom": 43, "magnetic_order": "none"}, "notes_on_the_results": {"notes": ["The second strongest line, at 199 cm⁻¹, is 84% as strong as the strongest, so a small error could make them change places.", "The Born charges, as means over directions and each element's atoms, are 4.14 for Bi, 2.56 for Ga and −2.23 for S. A line's dipole needn't follow from the mean Born charges, since their principal values run from 2.89 to 5.44 for Bi, from 1.12 to 3.70 for Ga and from −3.21 to −0.57 for S.", "The lowest vibration at Γ, at 17 cm⁻¹, is too near zero to tell whether the crystal would distort.", "In this method a strain lowers the structure's energy, so it is mechanically unstable, and these values are for it undistorted.", "The remaining notes are on the crystal's structure and ground state.", "Learned potentials relaxed some other structures of this formula and put them higher, and DFT didn't calculate them, so one may still be lower."]}, "run_times": {"this_property": ["r²SCAN+rVV10 finite-difference Γ-point phonons with their ground state (10 atoms, 60 k-points): 64 s on 16 vCPUs (AMD EPYC).", "r²SCAN DFPT permittivity and Born charges with their ground state (10 atoms, 60 k-points, further k-points of its own for the field's response): 22 s on 16 vCPUs (AMD EPYC).", "Together these used 23 vCPU-minutes."]}}